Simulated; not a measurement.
{"formula": "Ag2HgI4", "space_group": "I-4", "property": "band gap under pressure", "method": {"name": "r²SCAN+rVV10, from cells of slightly less and more volume with the shape and atoms relaxed, at 0 K", "program": "dft", "known_error": "In our tests of r²SCAN on nine mostly stiff crystals without moments, the gap's dE/d ln V was on average 1.0 eV from the measured one and its dE/dP 7 meV per GPa, though a soft crystal's error per GPa can be many times that."}, "notes": ["The slopes leave out spin–orbit coupling, which can change them.", "The remaining notes are on the crystal's structure and ground state.", "r²SCAN+rVV10 puts Cu's and Ag's filled d levels too high, so such a compound's gap is typically 1 to 2 eV too narrow, and can close.", "With spin–orbit coupling a gap in r²SCAN+rVV10 is usually too narrow, so it needn't be nearer the real one than the gap without."], "caution": "Some of these results are doubtful; see the notes after them.", "structure": {"cell": {"a": 6.344, "c": 12.636}, "sites": [["Ag", "2a", 0, 0, 0], ["Ag", "2c", 0, 0.5, 0.25], ["Hg", "2b", 0, 0, 0.5], ["I", "8g", 0.23, 0.2703, 0.635]], "relaxed_in": "r²SCAN+rVV10", "starting_structure": "a measured one from the Crystallography Open Database"}, "values": {"gap_slope_with_pressure_meV_per_GPa": -6.8, "gap_slope_with_log_volume_eV": 0.14, "least_direct_gap_slope_with_log_volume_eV": 0.14, "hydrostatic_bulk_modulus_GPa": 19.9}, "ground_state": {"method": "r²SCAN+rVV10", "program": "dft", "energy_above_hull_meV_per_atom": 5, "band_gap_eV": 1.54, "band_gap_with_spin_orbit_eV": 1.3, "magnetic_order": "none"}, "notes_on_the_results": {"notes": ["With 2% less and more volume (steps of 0.02 in ln V), and the shape and atoms relaxed, the pressure changes by +0.43 and −0.37 GPa, which is a bulk modulus of 19.9 GPa. Each 1% of volume changes a by 0.28% and c by 0.45%.", "The r²SCAN+rVV10 gap changes by −3 meV when squeezed and by +3 meV when stretched, so dE/d ln V is 0.14 eV and dE/dP is −6.8 meV per GPa.", "The gap stays direct, so the least direct gap has nearly the same slope.", "A slope of under 1 eV in the volume is within the method's error, so even its sign is unsure."]}, "run_times": {"this_property": ["r²SCAN+rVV10 relaxation in a fixed cell, 5 runs (7 atoms, 144 k-points): from 7 s (1 step) to 17 s (3 steps) on 16 vCPUs (AMD EPYC), summing to 62 s.", "r²SCAN+rVV10 single point with band energies, 3 runs (7 atoms, bands at 37 k-points): from 19 s (36 k-points) to 20 s (32 k-points) on 4 vCPUs (AMD EPYC), summing to 59 s.", "Together these used 20 vCPU-minutes."]}}